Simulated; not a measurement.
{"formula": "Pd2Sc2O7", "space_group": "Fd-3m", "property": "relaxed structure and formation energy", "method": {"name": "r²SCAN", "program": "dft", "known_error": "On oxides and halides in our tests, it missed measured formation enthalpies by 0.07 eV per atom and volumes by 1% on average. Its competing phases and elements may have used any of our builds. Put on one zero, their energies agreed within 0.13 meV per atom in nine of ten, but about one magnetic run in fifty ended in another state."}, "notes": ["A learned potential took the relaxation's first steps, and DFT finished it. No distortion of lower symmetry was looked for, except any that an order of spins or orbitals brings, so the crystal may be unstable against one.", "The hull is built from a list of measured and predicted phases of these elements, in the same method. Most of those were relaxed by a learned potential and then loosely by DFT, which in a few left the potential's cell as it was.", "In our tests the cohesive energies of 22 transition metals missed by 0.4 eV per atom on average, and a compound carries its elements' errors in proportion.", "A label such as O1 counts that element's sites, in the structure's order.", "The formation energy is relative to fcc Pd (ferromagnetic in r²SCAN, unlike the real metal; the moments lower that metal by about 10 meV per Pd atom), hcp Sc (ferromagnetic in r²SCAN, unlike the real metal; the moments lower that metal by about 40 meV per Sc atom) and O₂ molecules.", "Our list of phases has no other structure of this formula, so none was compared.", "In our tests on compounds of Rh, Ir, Pd, Pt or Au with oxygen or a halogen, the gap in r²SCAN was typically 30 to 50% narrower than HSE06's, which may itself be too wide."], "structure": {"origin_choice": 2, "cell": {"a": 9.809}, "sites": [["Pd", "16c", 0, 0, 0], ["Sc", "16d", 0.5, 0.5, 0.5], ["O", "8b", 0.375, 0.375, 0.375], ["O", "48f", 0.3468, 0.125, 0.125]], "relaxed_in": "r²SCAN", "before_relaxation": {"source": "a calculated one from the Alexandria database", "space_group": "Fd-3m", "origin_choice": 2, "cell": {"a": 9.927}, "sites": [["Pd", "16c", 0, 0, 0], ["Sc", "16d", 0.5, 0.5, 0.5], ["O", "8b", 0.375, 0.375, 0.375], ["O", "48f", 0.3486, 0.125, 0.125]]}}, "values": {"formation_energy_eV_per_atom": -2.055, "energy_above_hull_meV_per_atom": 0, "cohesive_energy_eV_per_atom": 5.34, "band_gap_eV": 1.73, "gap_is_direct": false, "least_direct_gap_eV": 2.14, "density_g_per_cm3": 5.84, "volume_Å3_per_atom": 10.72, "magnetic_order": "none", "dimensions_of_bonding": 3, "is_polar": false, "nearest_neighbours_Å": {"Pd–O": 1.98, "Sc–O": 2.12}, "neighbours": {"Pd": "6 O at 1.98 Å [PdO₆ octahedron, angles 78 to 102°]", "Sc": "8 O (2 at 2.12 and 6 at 2.29 Å) [ScO₈ cube]", "O1": "4 Sc at 2.12 Å", "O2": "2 Pd at 1.98 Å (123° apart) and 2 Sc at 2.29 Å"}, "shortest_distances_of_other_pairs_Å": {"Pd–Pd": 3.47, "Pd–Sc": 3.47, "Sc–Sc": 3.47}, "lowest_mixture_of_other_formulas": [{"formula": "PdO2", "space_group": "Pnnm", "share_of_atoms": 0.545, "formation_energy_eV_per_atom": -0.449, "structure_is_by_analogy": true}, {"formula": "Sc2O3", "space_group": "Ia-3", "share_of_atoms": 0.455, "formation_energy_eV_per_atom": -3.857, "structure_is_from": "the Materials Project"}], "energy_above_that_mixture_meV_per_atom": -57}, "notes_on_the_results": {"notes": ["Through its 6 O, Pd shares edges with 6 Sc, and corners with 6 Pd (Pd–O–Pd 123°). Through its 8 O, Sc shares edges with 6 Pd and 6 Sc.", "The relaxed crystal is itself among the listed phases, one from Alexandria.", "No moments survive from a start with parallel spins.", "The band gap is indirect, from X to Γ. The least direct gap lies at a point near k = (0.44, 0, 0). Here k is in the reciprocal axes of the conventional cell."]}, "run_times": {"relaxation_and_ground_state": ["The learned potential PET-MAD, first guess at the structure, which DFT may not use (22 atoms): 11 s on 4 vCPUs (AMD EPYC).", "r²SCAN single point, 2 runs (22 atoms): 12 s (6×6×6 k-mesh) and 13 s (4×4×4 k-mesh, spin-polarised) on 4 vCPUs (AMD EPYC).", "r²SCAN relaxation (22 atoms, 4×4×4 k-mesh, 5 steps): 14 s on 4 vCPUs (AMD EPYC).", "r²SCAN single point with band energies, 3 runs (22 atoms, 4×4×4 k-mesh): from 8 s (bands at 6 k-points) to 11 s (bands at 20 k-points) on 4 vCPUs (AMD EPYC), summing to 29 s.", "Together these used 5.3 vCPU-minutes."]}}